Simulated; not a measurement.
{"material": "amorphous Sn₅₇In₄₃ oxide", "family": "amorphous oxide semiconductors", "design": {"base": "In", "second": "Sn", "second_percent": 57, "third": null, "third_percent": 0, "fourth": null, "fourth_percent": 0}, "nominal_atomic_percent": {"In": 15.44, "O": 64.09, "Sn": 20.47}, "method": "One cell of this glass, which learned potentials quenched from the melt and DFT then relaxed. One cell's values scatter about the glass's. Springs kept the hot anions from pairing. So fast a quench leaves more disorder than a real glass has, and the composition may really crystallise or unmix. VASP then calculated the cells in r²SCAN+rVV10 at one k-point, without spin. A cell counts as relaxed if no force is over 0.15 eV/Å. A learned potential proposes how the ions follow a strain or a field, and directions in which it slides are pinned. That can leave one cell's modulus a fifth too high. The moduli are Voigt's averages, an upper bound. Neighbours are counted within 1.32 times the cation's usual distance to its three nearest anions, and their means are over the cations. The mean bond length averages each kind of bond's median. The formation energy is from the elements' crystals and molecules, whose runs had their own cutoff and k-meshes, with no correction. The electrons' responses are plain r²SCAN's. ε∞ is from our DFT code, by perturbation theory on a 3×3×3 mesh, with the cells as VASP had relaxed them. The ions' part of κ is VASP's, with Born charges from a finite field at one k-point. The spectrum is VASP's, of independent electrons on a 3×3×3 mesh, with the empty bands raised by HSE06's shift. Tauc's line is fitted where α is 30,000 to 200,000 per cm, and no gap is given where it ends well below the cells' lowest transitions. The index is at 633 nm, from our DFT code's ε∞, with that spectrum's dispersion.", "check_against_measurements": {"summary": "Against measurements on dense films and bulk glasses of oxides and oxynitrides, this method's mean error, and its root-mean-square error in a change, were: density 1% low and 5% (45 cases); Young's modulus 18% low and 21% (29 cases); index 1% high and 3% (34 cases); dielectric constant κ 3% low and 37% (76 cases); Tauc gap 13% low and 23% (31 cases, and 1 with no value). Over amorphous materials of all sorts, they were 1% high and 2% for 50 bond lengths, and 1% high and 13% for 53 coordination numbers. No formation energy or thermal conductivity was compared. Those cases had ε∞ from VASP's finite field at one k-point, so the index and κ with our DFT code's ε∞ haven't been compared with measurements.", "properties": {"density": {"bar": "met", "least_change_taken_as_resolved": "12%"}, "Young's modulus": {"bar": "missed, with an error in a change of 21% (23% among films), against a bar of 11% and 64% for predicting no change", "least_change_taken_as_resolved": "26%"}, "refractive index": {"bar": "missed, with an error in a change of 4.1% among films, against a bar of 3.5% and 19% for predicting no change", "least_change_taken_as_resolved": "7%"}, "dielectric constant κ": {"bar": "missed, with an error in a change of 37% (45% among films), against a bar of 15% and 90% for predicting no change", "least_change_taken_as_resolved": "57%"}, "mean bond length": {"bar": "missed, with an error in a change of 2.7% among films, against a bar of 2% and 22% for predicting no change", "least_change_taken_as_resolved": "4%"}, "mean coordination number": {"bar": "missed, with an error in a change of 13% (15% among films), against a bar of 10% and 69% for predicting no change", "least_change_taken_as_resolved": "17%"}}}, "atoms_in_the_cell": {"In": 16, "O": 66, "Sn": 21}, "density_g_per_cm3": 6.819, "youngs_modulus_gpa": 137.297, "mean_coordination": 5.757, "mean_bond_length_angstrom": 2.106, "formation_energy_ev_per_atom": -1.794, "static_dielectric_constant": 15.601, "refractive_index": 2.165, "bulk_modulus_gpa": 105.323, "shear_modulus_gpa": 53.517, "electronic_dielectric_constant": 4.418, "hse06_gap_between_levels_at_gamma_ev": 2.002, "failures": [], "structure_from_the_learned_potential": {"cubic_cell_side_angstrom": 10.978, "positions_angstrom": {"In": [[3.631, 9.033, 5.299], [0.846, 6.753, 5.207], [8.833, 4.753, 4.054], [6.863, 5.987, 1.497], [10.682, 5.869, 1.328], [1.335, 9.991, 7.236], [0.03, 0.794, 10.024], [6.56, 7.642, 9.086], [1.216, 8.625, 2.469], [5.61, 3.189, 3.306], [8.986, 4.673, 7.143], [0.535, 2.942, 2.13], [4.734, 8.456, 1.001], [5.287, 1.623, 6.396], [5.702, 4.191, 9.297], [6.671, 9.636, 6.344]], "O": [[2.244, 10.751, 5.538], [6.904, 10.84, 1.557], [2.503, 5.473, 7.575], [7.509, 5.034, 5.78], [10.754, 3.594, 7.746], [8.737, 9.994, 7.454], [4.763, 5.781, 5.122], [1.456, 10.59, 10.952], [6.479, 9.85, 8.964], [10.27, 4.561, 10.448], [4.464, 3.375, 7.704], [6.998, 4.587, 10.94], [4.442, 10.851, 10.826], [2.304, 2.152, 1.163], [8.032, 6.962, 3.918], [2.292, 5.165, 4.636], [8.594, 7.751, 9.487], [1.317, 0.896, 8.41], [6.613, 1.563, 9.488], [5.068, 10.869, 5.122], [0.016, 9.18, 8.697], [4.563, 2.999, 5.069], [2.713, 7.741, 3.728], [4.565, 2.751, 10.571], [7.73, 3.948, 8.588], [1.687, 10.733, 2.643], [10.248, 6.211, 7.966], [9.987, 7.834, 5.819], [2.134, 2.926, 6.542], [7.416, 7.674, 7.006], [2.607, 9.226, 8.781], [7.219, 0.896, 6.781], [9.114, 9.449, 2.136], [10.597, 0.9, 5.957], [4.11, 5.355, 10.458], [4.084, 0.791, 7.945], [1.956, 8.103, 6.34], [9.711, 0.957, 3.392], [7.988, 10.056, 4.663], [8.999, 10.461, 10.647], [4.565, 8.095, 9.84], [5.676, 8.379, 4.772], [5.391, 6.087, 8.225], [9.109, 2.973, 5.454], [10.597, 4.977, 5.379], [4.768, 9.083, 7.148], [9.336, 1.755, 9.23], [4.314, 9.964, 2.412], [1.038, 2.355, 4.076], [1.531, 4.789, 1.421], [6.982, 4.63, 3.061], [1.968, 3.57, 9.678], [6.725, 7.977, 0.369], [2.602, 8.396, 0.868], [5.08, 6.839, 2.236], [8.79, 6.648, 1.242], [0.083, 9.473, 4.125], [10.9, 8.044, 0.558], [6.94, 1.584, 4.002], [1.624, 6.646, 9.724], [4.065, 4.309, 2.338], [4.91, 1.527, 2.139], [10.89, 7.082, 3.221], [7.804, 2.173, 0.866], [9.915, 4.213, 2.399], [10.449, 1.634, 0.864]], "Sn": [[8.6, 1.041, 5.142], [2.764, 2.262, 8.359], [9.314, 8.506, 3.984], [9.499, 8.121, 7.728], [3.532, 6.559, 8.947], [7.981, 0.283, 8.811], [5.914, 1.366, 0.34], [4.441, 10.014, 8.897], [3.143, 3.921, 0.521], [8.897, 0.518, 1.588], [2.976, 0.259, 1.259], [0.205, 3.018, 5.835], [8.587, 3.394, 10.348], [8.79, 8.459, 0.392], [0.631, 5.011, 8.909], [5.86, 10.948, 3.299], [3.66, 6.009, 3.365], [3.512, 4.415, 6.098], [0.735, 0.352, 4.301], [6.578, 6.705, 5.349], [1.338, 8.659, 10.245]]}}, "structure_relaxed_by_dft": {"cubic_cell_side_angstrom": 10.946, "positions_angstrom": {"In": [[3.61, 9.0, 5.274], [0.842, 6.73, 5.202], [8.802, 4.743, 4.035], [6.832, 5.975, 1.503], [10.657, 5.861, 1.327], [1.317, 9.964, 7.216], [0.054, 0.806, 10.016], [6.541, 7.604, 9.055], [1.206, 8.608, 2.462], [5.6, 3.152, 3.283], [8.953, 4.674, 7.117], [0.551, 2.948, 2.134], [4.715, 8.434, 1.001], [5.29, 1.642, 6.394], [5.691, 4.185, 9.26], [6.637, 9.611, 6.358]], "O": [[2.249, 10.723, 5.524], [6.89, 10.792, 1.563], [2.48, 5.458, 7.532], [7.458, 5.006, 5.761], [10.722, 3.584, 7.731], [8.732, 9.978, 7.404], [4.719, 5.777, 5.083], [1.491, 10.568, 10.938], [6.472, 9.818, 8.872], [10.255, 4.558, 10.428], [4.453, 3.374, 7.678], [6.97, 4.576, 10.916], [4.44, 10.799, 10.802], [2.289, 2.161, 1.145], [7.983, 6.941, 3.895], [2.258, 5.117, 4.605], [8.57, 7.721, 9.456], [1.319, 0.895, 8.391], [6.588, 1.539, 9.454], [5.062, 10.85, 5.15], [0.005, 9.164, 8.69], [4.551, 2.988, 5.045], [2.678, 7.702, 3.723], [4.553, 2.735, 10.534], [7.71, 3.94, 8.562], [1.691, 10.712, 2.643], [10.226, 6.202, 7.938], [9.948, 7.813, 5.797], [2.132, 2.909, 6.53], [7.396, 7.642, 6.979], [2.595, 9.194, 8.753], [7.223, 0.926, 6.773], [9.094, 9.426, 2.13], [10.568, 0.894, 5.956], [4.096, 5.348, 10.391], [4.084, 0.783, 7.929], [1.944, 8.078, 6.337], [9.686, 0.949, 3.392], [7.917, 10.032, 4.622], [8.966, 10.435, 10.61], [4.559, 8.068, 9.811], [5.654, 8.376, 4.734], [5.373, 6.067, 8.157], [9.079, 2.969, 5.431], [10.56, 4.968, 5.365], [4.729, 8.999, 7.131], [9.323, 1.762, 9.215], [4.307, 9.906, 2.449], [1.045, 2.355, 4.073], [1.565, 4.831, 1.45], [6.962, 4.601, 3.044], [1.961, 3.565, 9.653], [6.704, 7.972, 0.37], [2.595, 8.333, 0.873], [5.044, 6.809, 2.228], [8.761, 6.625, 1.239], [0.076, 9.452, 4.121], [10.862, 8.033, 0.558], [6.925, 1.57, 3.976], [1.623, 6.635, 9.69], [4.074, 4.274, 2.307], [4.871, 1.474, 2.14], [10.838, 7.062, 3.217], [7.771, 2.166, 0.87], [9.889, 4.197, 2.384], [10.422, 1.637, 0.877]], "Sn": [[8.577, 1.04, 5.135], [2.766, 2.253, 8.343], [9.276, 8.476, 3.967], [9.472, 8.102, 7.704], [3.519, 6.565, 8.881], [7.983, 0.292, 8.778], [5.896, 1.35, 0.343], [4.428, 9.975, 8.864], [3.139, 3.924, 0.504], [8.871, 0.523, 1.59], [3.007, 0.289, 1.297], [0.205, 3.014, 5.826], [8.569, 3.399, 10.328], [8.762, 8.435, 0.387], [0.637, 5.008, 8.876], [5.882, 10.851, 3.332], [3.603, 5.967, 3.317], [3.496, 4.399, 6.064], [0.74, 0.356, 4.297], [6.533, 6.685, 5.327], [1.341, 8.641, 10.224]]}}, "run_times": ["melt and quench on the learned potential PET-MAD-S 1.6, 2 runs (103 atoms): 4,149 to 4,386 s each on 16 vCPUs (AMD EPYC, Intel Xeon).", "r²SCAN response to a field in our DFT code, 4 runs (103 atoms): 30 to 40 s each on one H100."]}